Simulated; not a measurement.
{"formula": "LaCuMg2Se4", "space_group": "Cmcm", "property": "refractive index and optical absorption", "method": {"name": "r²SCAN by independent particles, moved to HSE06's gap, without excitons, local fields, phonons or spin–orbit coupling", "program": "dft", "known_error": "In our tests on 54 crystals with direct gaps over 1.2 eV, it missed the refractive index measured below the gap by 3% on average, while Abbe numbers were about a quarter too high, and absorption near the edge was often only half the measured."}, "notes": ["r²SCAN misplaces the f levels of La, so the transitions from or to them are unreliable.", "The onsets share the error of HSE06's gap. In our tests on 80 compounds of Cu or Ag, HSE06 missed the measured gap by 0.35 eV on average, and was usually too narrow.", "Coordinates of k are in the reciprocal axes of the conventional cell.", "The remaining notes are on the crystal's structure and ground state.", "r²SCAN puts Cu's and Ag's filled d levels too high, so such a compound's gap is typically 0.6 to 1.1 eV too narrow, and can close."], "caution": "Some of these results are doubtful; see the notes after them.", "structure": {"cell": {"a": 4.01, "b": 13.065, "c": 13.51}, "sites": [["La", "4c", 0, 0.1211, 0.25], ["Cu", "4c", 0, 0.8487, 0.25], ["Mg", "8f", 0, 0.3742, 0.0583], ["Se", "4a", 0, 0, 0], ["Se", "4c", 0, 0.4494, 0.25], ["Se", "8f", 0, 0.2722, 0.6137]], "relaxed_in": "r²SCAN", "starting_structure": "a calculated one from the Alexandria database"}, "values": {"refractive_index_at_long_wavelengths": 2.67, "electronic_permittivity": 7.13, "refractive_index_at_589_nm": 2.93, "refractive_index_at_589_nm_by_polarisation": {"along a": 2.98, "along b": 2.96, "along c": 2.84}, "birefringence_at_long_wavelengths": 0.099, "birefringence_at_589_nm": 0.144, "abbe_number": null, "onset_of_direct_absorption_at_1_per_μm_eV": 2.37, "onset_above_band_gap_eV": 0.67, "onset_of_direct_absorption_at_10_per_μm_eV": 3.04, "direct_absorption_at_589_nm_per_μm": 0, "efficiency_of_an_ideal_solar_cell_0.5_μm_thick_by_direct_absorption_percent": 10.1}, "ground_state": {"method": "r²SCAN", "program": "dft", "energy_above_hull_meV_per_atom": 48, "magnetic_order": "none"}, "notes_on_the_results": {"notes": ["Every transition is moved up by 0.49 eV, which makes the least direct gap 2.19 eV, as in HSE06. The band gap in HSE06 is 1.70 eV, and without phonons nothing is absorbed between the two.", "The transition across r²SCAN's least direct gap, at the zone-boundary point k = (0, 1, 0), is forbidden or nearly so: its Kane energy 2|p|²/m is under 0.01 eV. The first transition at that point whose mean Kane energy is 1 eV or more lies 0.42 eV higher.", "Some polarisation reaches 1 per μm at 2.34 eV, and at 2.51 eV all of them do, a spread of 0.17 eV. By axis, it is first reached at 2.34 eV along a, 2.51 eV along b and 2.43 eV along c.", "Up to 9 eV, the mean ε₂, smoothed by 0.1 eV, has peaks of 9.1 at 4.8 eV and 9.4 at 5.8 eV.", "The mean index rises by 0.2792 from 656 to 486 nm, for an Abbe number of 6.9, which doesn't count, since the crystal absorbs at or near those wavelengths.", "Sunlight (AM1.5G) offers 22.4 mA/cm² above the band gap of 1.70 eV, of which a film 500 nm thick on a mirror, with no reflection at its front, absorbs 8.0 by direct transitions. With only the radiative loss of a perfect absorber with that gap, a film's efficiency would be 10.1%. With so indirect a gap a real film also absorbs with a phonon's help, as silicon does, and could be far more efficient.", "Spin–orbit coupling, which is left out, narrows the band gap by 0.07 eV, and may move the onsets by as much."]}, "run_times": {"this_property": ["HSE06 single point with band energies (16 atoms, 40 k-points, bands at 2 k-points): 41 s on 16 vCPUs (AMD EPYC).", "r²SCAN single point with independent-particle optics (16 atoms, 48 k-points, 24-point k-mesh for the optics, 205 bands, k·p interpolation between the k-points): 2.0 min on 4 vCPUs (AMD EPYC).", "r²SCAN single point with independent-particle optics (16 atoms, 48 k-points, 1 k-point for the optics, 51 empty bands): 34 s on 4 vCPUs (AMD EPYC).", "Together these used 21 vCPU-minutes."]}}